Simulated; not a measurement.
{"material": "amorphous Hf₀.₇Ta₀.₃O₂.₁₅ on monolayer MoS₂", "family": "amorphous insulators on monolayer channels", "design": {"channel": "MoS2", "host": "Hf", "guest": "Ta", "share": 0.3, "nitrogen": 0}, "what": "one periodic stack of amorphous Hf₀.₇Ta₀.₃O₂.₁₅ and monolayer MoS₂, with two interfaces", "formula": "Hf24Mo12Ta10H8O77S24", "method": "A stack is periodic, with one perfect trigonal prismatic sheet of 12 formula units between the two faces of a film of the insulator. The film was melted and quenched alone by the learned potential PET-MAD, with every mass set to 25 u, and four hydrogens on each face, which extra anions balance (two H₂O in an oxide). Restraints kept it within 21 Å, the anions apart, and each hydrogen on an anion near its face. That potential, with D3's dispersion, laid the sheet on the film and set the stack's height. Then r²SCAN+rVV10 relaxed its atoms for up to about eight steps at Γ, and r²SCAN at one other k-point lined up the sheet and the film's middle by the potentials at their atoms. The insulator's edges are medians over 6 cells of the glass alone, which PET-MAD quenched and r²SCAN relaxed. They are from PBE0 with 1/ε∞ of exact exchange, in one snapshot of PET-MAD's zero-point and 300 K vibrations. The sheet is cut from the 2H crystal, as r²SCAN+rVV10 relaxes that. Its edges are the free sheet's in HSE06, each moved as spin–orbit coupling moves r²SCAN's. The code is our DFT code, but for the crystal, the spin–orbit shifts and the glass's ε∞, which are VASP's.", "check_against_measurements": {"summary": "This method failed its check, against 20 barriers for holes by photoemission on MoS₂ and WS₂ of one or more layers. A change of insulator was 1.31 eV off (root mean square), where 0.5 was allowed and predicting no change gives 1.28. The values were 1.0 eV off, and the worst, one each of TiO₂ and ZnO, 2.5 eV. Three changes of channel on silica were 0.95 eV off, against 0.57. Six conduction edges by internal photoemission were from 0.4 eV too low to 1.4 eV too high. These figures are from before hydrogen was tethered to the anions in the melt. The channel's gap, which the barrier for electrons subtracts, is unchecked, as are the density, the permittivity and the bonds.", "properties": {}}, "caveats": ["The barriers rest on the dipoles of the film's faces, which the potential and the assumed amount of hydrogen set, and the standard errors leave that out. The potential feels no long-range field, and nothing keeps a film unpolarised. So a stack's barriers are for the film's middle, between faces whose own can differ by 2 eV. An insulator that is grown on a sheet may meet it quite differently, and its screening of the sheet's gap isn't included.", "A stack has a gap if r²SCAN gives it over 0.3 eV at its one k-point. The others are averaged in, and the mean is unsound if they are the majority.", "By our own rule, a cell is partly crystallised if its cations' strongest Bragg peak is over half a perfect crystal's. Glassy ones have 0.15 to 0.4 of it, and some lie between.", "The hybrid's gaps of these glasses can miss those of real films by about 2 eV either way. Silica's is 9.9 eV against a measured 8.9 (Afanas'ev and Stesmans, 2000).", "The quick quench leaves defects in some films, such as molecules of water, or silicon with under four anions."], "against_photoemission": "This very pair wasn't compared. In the check's HfO₂ on multilayer MoS₂, the barrier for holes is 0.19 eV above the median of 2 series of measurements (whose values span 0.2 eV). This design may miss by another amount.", "this_stack": {"electron_barrier_ev": 2.114, "hole_barrier_ev": 1.558, "r2scan_gap_at_one_k_point_ev": 2.142}, "mean_of_all_stacks": {"electron_barrier_ev": 1.835, "hole_barrier_ev": 1.841, "percent_with_a_gap": 100.0}, "partly_crystallised": false, "strongest_bragg_peak_of_the_cations": 0.282, "closest_pair_across_without_hydrogen": {"atoms": "S–O", "angstrom": 3.09}, "hydrogens_on_no_anion": 0, "oxygens_with_two_or_more_hydrogens": 1, "quench_ps": 14.7, "structure_from_learned_potential": {"lattice_angstrom": [[11.0, 0.0, 0.0], [-5.5, 9.526, 0.0], [0.0, 0.0, 26.064]], "sites_fractional": [["Mo", 0.1722, 0.6633, 0.0537], ["S", 0.836, 0.3295, 0.9943], ["S", 0.8353, 0.3287, 0.1138], ["Mo", 0.3363, 0.9968, 0.0536], ["S", 0.0023, 0.6619, 0.9961], ["S", 0.0044, 0.6642, 0.1124], ["Mo", 0.1695, 0.1636, 0.0538], ["S", 0.8361, 0.8301, 0.9941], ["S", 0.8358, 0.8306, 0.1135], ["Mo", 0.3358, 0.4962, 0.0537], ["S", 0.0029, 0.1637, 0.9944], ["S", 0.0026, 0.1632, 0.1135], ["Mo", 0.5029, 0.8303, 0.0534], ["S", 0.1691, 0.4956, 0.9942], ["S", 0.1699, 0.4965, 0.1135], ["Mo", 0.502, 0.3295, 0.0537], ["S", 0.1697, 0.9971, 0.9942], ["S", 0.17, 0.9977, 0.1134], ["Mo", 0.669, 0.6631, 0.0538], ["S", 0.3358, 0.3298, 0.9941], ["S", 0.336, 0.3302, 0.1133], ["Mo", 0.8361, 0.9969, 0.0536], ["S", 0.5025, 0.6632, 0.994], ["S", 0.5024, 0.6638, 0.1133], ["Mo", 0.6692, 0.1629, 0.0536], ["S", 0.3367, 0.8308, 0.9939], ["S", 0.3374, 0.8311, 0.1133], ["Mo", 0.8337, 0.4941, 0.0543], ["S", 0.5028, 0.1633, 0.994], ["S", 0.5026, 0.1634, 0.1132], ["Mo", 0.003, 0.8318, 0.0539], ["S", 0.6689, 0.4962, 0.9944], ["S", 0.6677, 0.4961, 0.1138], ["Mo", 0.0025, 0.3297, 0.054], ["S", 0.6698, 0.997, 0.9939], ["S", 0.6693, 0.9967, 0.1129], ["O", 0.2659, 0.3942, 0.5104], ["O", 0.7099, 0.737, 0.4998], ["O", 0.0583, 0.7072, 0.3065], ["O", 0.1614, 0.363, 0.6129], ["O", 0.4335, 0.8215, 0.6604], ["O", 0.2515, 0.6688, 0.8795], ["O", 0.5236, 0.9432, 0.4128], ["Ta", 0.5271, 0.3558, 0.357], ["O", 0.3818, 0.0718, 0.4854], ["O", 0.2103, 0.9154, 0.6937], ["O", 0.456, 0.6142, 0.7004], ["O", 0.6683, 0.8837, 0.5695], ["Hf", 0.2515, 0.7536, 0.6898], ["O", 0.2384, 0.3773, 0.7598], ["O", 0.1663, 0.5448, 0.6784], ["O", 0.3354, 0.0845, 0.626], ["O", 0.8407, 0.1902, 0.6307], ["Ta", 0.7238, 0.7395, 0.5728], ["Ta", 0.3985, 0.0101, 0.4123], ["O", 0.013, 0.544, 0.5358], ["O", 0.7204, 0.8127, 0.3965], ["Hf", 0.1234, 0.2257, 0.5537], ["O", 0.2199, 0.0707, 0.4077], ["Hf", 0.0901, 0.8313, 0.3744], ["O", 0.0584, 0.1184, 0.4837], ["O", 0.8885, 0.4503, 0.6308], ["Hf", 0.1653, 0.7163, 0.8224], ["Hf", 0.141, 0.1602, 0.3576], ["O", 0.7574, 0.4495, 0.8165], ["Hf", 0.8381, 0.6183, 0.291], ["O", 0.7781, 0.337, 0.728], ["Ta", 0.515, 0.9831, 0.7835], ["Ta", 0.8524, 0.4077, 0.4974], ["O", 0.882, 0.6562, 0.3702], ["Hf", 0.2682, 0.4318, 0.6889], ["Hf", 0.3674, 0.1581, 0.7002], ["Hf", 0.0824, 0.4936, 0.6046], ["Hf", 0.6886, 0.1871, 0.6742], ["O", 0.5811, 0.047, 0.5925], ["O", 0.6598, 0.4302, 0.3057], ["O", 0.9343, 0.0866, 0.3857], ["Hf", 0.5906, 0.8323, 0.4529], ["O", 0.6973, 0.5211, 0.6745], ["Hf", 0.0712, 0.1917, 0.7686], ["O", 0.4504, 0.6275, 0.4324], ["Ta", 0.6239, 0.7693, 0.7196], ["O", 0.6631, 0.1358, 0.811], ["O", 0.3661, 0.3293, 0.6625], ["O", 0.1786, 0.5778, 0.459], ["O", 0.9558, 0.2357, 0.8121], ["O", 0.3014, 0.9271, 0.3523], ["O", 0.0931, 0.8262, 0.5304], ["Hf", 0.5401, 0.4238, 0.6145], ["O", 0.1584, 0.3273, 0.4063], ["Hf", 0.8266, 0.9262, 0.33], ["O", 0.0374, 0.9514, 0.3355], ["O", 0.2645, 0.6413, 0.5737], ["O", 0.3437, 0.2979, 0.3352], ["O", 0.0919, 0.7065, 0.6289], ["O", 0.932, 0.0617, 0.588], ["O", 0.9779, 0.8416, 0.4398], ["O", 0.9115, 0.7882, 0.5986], ["O", 0.4384, 0.8051, 0.5042], ["O", 0.2009, 0.1025, 0.7496], ["O", 0.7557, 0.0317, 0.4807], ["O", 0.216, 0.841, 0.4425], ["O", 0.9348, 0.7114, 0.7042], ["O", 0.8869, 0.335, 0.4386], ["O", 0.0457, 0.9937, 0.6593], ["O", 0.0365, 0.5309, 0.7972], ["O", 0.3786, 0.9457, 0.8389], ["Hf", 0.4606, 0.1297, 0.5615], ["O", 0.0319, 0.2223, 0.6974], ["O", 0.0465, 0.748, 0.8846], ["O", 0.4981, 0.0692, 0.7217], ["Ta", 0.8946, 0.0472, 0.6637], ["O", 0.9224, 0.9764, 0.744], ["Hf", 0.8567, 0.3456, 0.7978], ["O", 0.1885, 0.083, 0.5546], ["Ta", 0.8747, 0.6124, 0.6375], ["O", 0.4709, 0.3128, 0.5534], ["O", 0.3058, 0.7881, 0.7631], ["O", 0.5744, 0.8512, 0.7762], ["Hf", 0.1427, 0.9178, 0.6057], ["O", 0.7466, 0.8276, 0.6592], ["O", 0.7839, 0.7595, 0.2872], ["Hf", 0.9362, 0.1807, 0.4482], ["O", 0.5413, 0.6139, 0.5955], ["O", 0.3222, 0.898, 0.5689], ["Hf", 0.7789, 0.675, 0.4313], ["O", 0.9633, 0.2745, 0.5289], ["Ta", 0.0436, 0.8973, 0.7325], ["O", 0.7041, 0.2509, 0.5312], ["O", 0.578, 0.2623, 0.6399], ["O", 0.7347, 0.5553, 0.5795], ["O", 0.7933, 0.5236, 0.4726], ["O", 0.6828, 0.6682, 0.7581], ["Hf", 0.6797, 0.4779, 0.7529], ["O", 0.5918, 0.4971, 0.4034], ["Hf", 0.7723, 0.1033, 0.5578], ["O", 0.8664, 0.5759, 0.222], ["O", 0.4995, 0.3144, 0.7474], ["O", 0.7214, 0.018, 0.7004], ["Hf", 0.1486, 0.9906, 0.4814], ["O", 0.0127, 0.1326, 0.2923], ["Hf", 0.4596, 0.8237, 0.5844], ["Hf", 0.2077, 0.7337, 0.5121], ["O", 0.5245, 0.1998, 0.3876], ["O", 0.0741, 0.8324, 0.7937], ["Ta", 0.2733, 0.4839, 0.4498], ["O", 0.6972, 0.9845, 0.3072], ["H", 0.9854, 0.1999, 0.2826], ["H", 0.1293, 0.7382, 0.2805], ["H", 0.9023, 0.5606, 0.1908], ["H", 0.6191, 0.9962, 0.3154], ["H", 0.2394, 0.5786, 0.8879], ["H", 0.0249, 0.7045, 0.9186], ["H", 0.9726, 0.7646, 0.8734], ["H", 0.4079, 0.9945, 0.8712]]}, "structure_after_r2scan": {"lattice_angstrom": [[11.0, 0.0, 0.0], [-5.5, 9.526, 0.0], [0.0, 0.0, 26.064]], "sites_fractional": [["Mo", 0.1961, 0.586, 0.0482], ["S", 0.8615, 0.2522, 0.9882], ["S", 0.8616, 0.2517, 0.1081], ["Mo", 0.3616, 0.9186, 0.0481], ["S", 0.028, 0.585, 0.9891], ["S", 0.0285, 0.5857, 0.1079], ["Mo", 0.1952, 0.0857, 0.048], ["S", 0.8611, 0.7524, 0.9886], ["S", 0.8618, 0.7531, 0.1083], ["Mo", 0.362, 0.419, 0.0481], ["S", 0.0285, 0.0859, 0.9881], ["S", 0.0289, 0.0861, 0.108], ["Mo", 0.5289, 0.7525, 0.0485], ["S", 0.1957, 0.4195, 0.9881], ["S", 0.1955, 0.419, 0.108], ["Mo", 0.5286, 0.2524, 0.0479], ["S", 0.195, 0.9188, 0.988], ["S", 0.1952, 0.9193, 0.108], ["Mo", 0.6953, 0.5855, 0.0484], ["S", 0.3618, 0.2524, 0.9881], ["S", 0.362, 0.2522, 0.1079], ["Mo", 0.8618, 0.9194, 0.0482], ["S", 0.529, 0.586, 0.9884], ["S", 0.5285, 0.5853, 0.1083], ["Mo", 0.6951, 0.0854, 0.048], ["S", 0.3631, 0.7525, 0.9885], ["S", 0.362, 0.7525, 0.1083], ["Mo", 0.8608, 0.4181, 0.0484], ["S", 0.5282, 0.0852, 0.988], ["S", 0.5284, 0.0857, 0.1078], ["Mo", 0.0282, 0.7529, 0.0483], ["S", 0.6954, 0.4194, 0.9881], ["S", 0.6945, 0.4183, 0.1083], ["Mo", 0.0287, 0.2527, 0.048], ["S", 0.6949, 0.9187, 0.9882], ["S", 0.6955, 0.9194, 0.1082], ["O", 0.2603, 0.4232, 0.5145], ["O", 0.7115, 0.7703, 0.5023], ["O", 0.061, 0.7363, 0.311], ["O", 0.1515, 0.3865, 0.6156], ["O", 0.4361, 0.8419, 0.6653], ["O", 0.2223, 0.6921, 0.882], ["O", 0.5218, 0.9732, 0.417], ["Ta", 0.5288, 0.3862, 0.3594], ["O", 0.3774, 0.0972, 0.4901], ["O", 0.1979, 0.9342, 0.6959], ["O", 0.4397, 0.6262, 0.6995], ["O", 0.6628, 0.9145, 0.5686], ["Hf", 0.246, 0.7767, 0.6897], ["O", 0.227, 0.3961, 0.7644], ["O", 0.1553, 0.5676, 0.6809], ["O", 0.3263, 0.1103, 0.6301], ["O", 0.8379, 0.2185, 0.6336], ["Ta", 0.7191, 0.7705, 0.5757], ["Ta", 0.398, 0.0421, 0.4163], ["O", 0.0116, 0.5734, 0.5372], ["O", 0.7201, 0.8452, 0.3996], ["Hf", 0.1188, 0.2521, 0.5565], ["O", 0.2207, 0.1013, 0.412], ["Hf", 0.0904, 0.8593, 0.3782], ["O", 0.0564, 0.1485, 0.4862], ["O", 0.8769, 0.4734, 0.6289], ["Hf", 0.142, 0.7307, 0.8204], ["Hf", 0.1426, 0.1911, 0.3615], ["O", 0.7525, 0.4776, 0.8157], ["Hf", 0.8404, 0.6477, 0.2948], ["O", 0.7623, 0.3577, 0.7261], ["Ta", 0.5013, 0.0051, 0.7823], ["Ta", 0.848, 0.4363, 0.5006], ["O", 0.8813, 0.684, 0.3736], ["Hf", 0.2486, 0.4467, 0.6925], ["Hf", 0.3522, 0.1816, 0.7035], ["Hf", 0.0744, 0.5183, 0.6063], ["Hf", 0.6729, 0.2065, 0.6718], ["O", 0.5783, 0.0752, 0.5982], ["O", 0.6616, 0.4591, 0.3076], ["O", 0.9332, 0.1196, 0.3879], ["Hf", 0.5914, 0.8649, 0.457], ["O", 0.6848, 0.5428, 0.6753], ["Hf", 0.0596, 0.2118, 0.7727], ["O", 0.455, 0.6581, 0.4385], ["Ta", 0.6032, 0.7907, 0.7168], ["O", 0.6495, 0.1584, 0.8097], ["O", 0.3523, 0.3505, 0.665], ["O", 0.1806, 0.6076, 0.4618], ["O", 0.9404, 0.2574, 0.813], ["O", 0.3012, 0.959, 0.3561], ["O", 0.0935, 0.8537, 0.5332], ["Hf", 0.5256, 0.4524, 0.6161], ["O", 0.1596, 0.3577, 0.4101], ["Hf", 0.8287, 0.9559, 0.333], ["O", 0.0363, 0.9802, 0.3409], ["O", 0.2596, 0.6689, 0.5781], ["O", 0.3446, 0.3277, 0.3386], ["O", 0.0816, 0.728, 0.6313], ["O", 0.9244, 0.0859, 0.5904], ["O", 0.9765, 0.8691, 0.4434], ["O", 0.9065, 0.8118, 0.5998], ["O", 0.4346, 0.8357, 0.5081], ["O", 0.1877, 0.1207, 0.7529], ["O", 0.7567, 0.0648, 0.4828], ["O", 0.2151, 0.8702, 0.4457], ["O", 0.9206, 0.7306, 0.7058], ["O", 0.885, 0.3672, 0.4417], ["O", 0.0356, 0.0149, 0.6621], ["O", 0.0243, 0.5481, 0.792], ["O", 0.3654, 0.9735, 0.8366], ["Hf", 0.455, 0.1592, 0.5668], ["O", 0.0268, 0.2459, 0.7006], ["O", 0.9715, 0.6908, 0.8801], ["O", 0.4851, 0.0918, 0.7207], ["Ta", 0.8867, 0.0729, 0.666], ["O", 0.911, 0.9992, 0.7447], ["Hf", 0.8408, 0.3639, 0.795], ["O", 0.1788, 0.1062, 0.5586], ["Ta", 0.8634, 0.6346, 0.6384], ["O", 0.4519, 0.3365, 0.5565], ["O", 0.2892, 0.8037, 0.7635], ["O", 0.5573, 0.8708, 0.7748], ["Hf", 0.1357, 0.9407, 0.6084], ["O", 0.7345, 0.8507, 0.6578], ["O", 0.7868, 0.7882, 0.2907], ["Hf", 0.9368, 0.214, 0.4504], ["O", 0.5315, 0.6459, 0.5953], ["O", 0.319, 0.9245, 0.5756], ["Hf", 0.7768, 0.7053, 0.4342], ["O", 0.9593, 0.3034, 0.5324], ["Ta", 0.0306, 0.9171, 0.7338], ["O", 0.6981, 0.2778, 0.5341], ["O", 0.5717, 0.2921, 0.6368], ["O", 0.7214, 0.5827, 0.5817], ["O", 0.7889, 0.5526, 0.4761], ["O", 0.6665, 0.6931, 0.756], ["Hf", 0.6672, 0.5041, 0.7528], ["O", 0.5919, 0.5287, 0.4051], ["Hf", 0.768, 0.1326, 0.5599], ["O", 0.8808, 0.6187, 0.2243], ["O", 0.4886, 0.3385, 0.7495], ["O", 0.7104, 0.0398, 0.7005], ["Hf", 0.1459, 0.0188, 0.4847], ["O", 0.0206, 0.1614, 0.2949], ["Hf", 0.4565, 0.8482, 0.5878], ["Hf", 0.2078, 0.7625, 0.5147], ["O", 0.5251, 0.232, 0.3919], ["O", 0.0592, 0.8519, 0.7958], ["Ta", 0.276, 0.5143, 0.4536], ["O", 0.7042, 0.0131, 0.3045], ["H", 0.9962, 0.2289, 0.2827], ["H", 0.135, 0.7682, 0.2859], ["H", 0.8908, 0.5687, 0.1961], ["H", 0.6316, 0.0365, 0.3054], ["H", 0.2259, 0.6071, 0.886], ["H", 0.978, 0.6387, 0.9092], ["H", 0.8762, 0.6364, 0.8664], ["H", 0.3954, 0.0328, 0.8666]]}, "definitions": "The barrier for holes is the channel's valence edge less the insulator's, and that for electrons is the insulator's conduction edge less the channel's. By our own rule, the glass's valence edge passes over one filled level for every 20 anions, which in oxides usually puts it 0.2 to 0.7 eV under the highest, and with nitrogen can put it further. Its conduction edge passes over up to as many empty levels that are spread over fewer than ten atoms.", "run_times": ["r²SCAN and HSE06 on the channel in our DFT code, 2 runs (3 to 12 atoms): 8 to 30 s each on 16 vCPUs (AMD EPYC, Intel Xeon).", "melt, quench and vibrations of the glass with PET-MAD, 6 runs (104 atoms): 1,465 to 3,469 s each on 4 vCPUs (AMD EPYC, Intel Xeon).", "r²SCAN relaxation of the glass in our DFT code, 6 runs (104 atoms): 164 to 480 s each on 16 vCPUs (AMD EPYC).", "levels of the glass in our DFT code, once with HSE06 and twice with dielectric-dependent PBE0, 6 runs (104 atoms): 425 to 805 s each on 16 vCPUs (AMD EPYC, Intel Xeon).", "melt and quench of the film with PET-MAD, 16 runs (119 atoms): 692 to 2,290 s each on 4 vCPUs (AMD EPYC, Intel Xeon).", "relaxation of the sheet on the film with PET-MAD and D3, 16 runs (155 atoms): 461 to 688 s each on 4 vCPUs (AMD EPYC).", "r²SCAN+rVV10 relaxation of the stack in our DFT code, 16 runs (155 atoms): 71 to 231 s each on 16 vCPUs (AMD EPYC, Intel Xeon)."]}